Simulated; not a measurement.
{"formula": "Li2SrSnS4", "space_group": "I-42m", "property": "band gap under pressure", "method": {"name": "r²SCAN, from cells of slightly less and more volume with the shape and atoms relaxed, at 0 K", "program": "dft", "known_error": "In our tests of r²SCAN on nine mostly stiff crystals without moments, the gap's dE/d ln V was on average 1.0 eV from the measured one and its dE/dP 7 meV per GPa, though a soft crystal's error per GPa can be many times that."}, "notes": ["The slopes leave out spin–orbit coupling, which can change them.", "The remaining notes are on the crystal's structure and ground state.", "The gap in r²SCAN is typically 20 to 30% too narrow, by our tests."], "caution": "Some of these results are doubtful; see the notes after them.", "structure": {"cell": {"a": 6.693, "c": 8.011}, "sites": [["Li", "4d", 0, 0.5, 0.25], ["Sr", "2a", 0, 0, 0], ["Sn", "2b", 0, 0, 0.5], ["S", "8i", 0.2074, 0.2074, 0.3289]], "relaxed_in": "r²SCAN", "starting_structure": "a measured one from the Crystallography Open Database"}, "values": {"gap_slope_with_pressure_meV_per_GPa": 3.9, "gap_slope_with_log_volume_eV": -0.15, "least_direct_gap_slope_with_log_volume_eV": -0.15, "hydrostatic_bulk_modulus_GPa": 39.8}, "ground_state": {"method": "r²SCAN", "program": "dft", "energy_above_hull_meV_per_atom": 0, "band_gap_eV": 2.98, "band_gap_with_spin_orbit_eV": 2.99, "magnetic_order": "none"}, "notes_on_the_results": {"notes": ["With 2% less and more volume (steps of 0.02 in ln V), and the shape and atoms relaxed, the pressure changes by +0.84 and −0.75 GPa, which is a bulk modulus of 39.8 GPa. Each 1% of volume changes a by 0.21% and c by 0.58%.", "The r²SCAN gap changes by +6 meV when squeezed and by 0 meV when stretched, so dE/d ln V is −0.15 eV and dE/dP is 3.9 meV per GPa. The two sides differ, so that slope is rough.", "The gap stays direct, so the least direct gap has nearly the same slope.", "A slope of under 1 eV in the volume is within the method's error, so even its sign is unsure."]}, "run_times": {"this_property": ["r²SCAN relaxation in a fixed cell, 7 runs (8 atoms, 6×6×6 k-mesh): from 11 s (1 step) to 37 s (4 steps) on 4 vCPUs (AMD EPYC), summing to 2.4 min.", "r²SCAN single point with band energies, 3 runs (8 atoms, 75 k-points, bands at 37 k-points): 14 to 17 s each on 4 vCPUs (AMD EPYC), summing to 47 s.", "Together these used 13 vCPU-minutes."]}}